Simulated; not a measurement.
{"material": "amorphous Ga₆₆In₃₄ oxide", "nominal_atomic_percent": {"Ga": 26.4, "In": 13.6, "O": 60.0}, "how_its_cells_were_made": "The learned potential PET-MAD-S 1.6 cooled 6 melts of about 100 atoms (starting temperature 3100 to 3400 K) at 67 to 74 K/ps, with its pressure corrected to DFT's, to 45% of their starting temperature, and then to 300 K in a few ps. VASP, in r²SCAN+rVV10 without spin, then relaxed each glass's atoms and volume at 0 K. Springs kept the hot anions from pairing. So fast a quench leaves more disorder than a real glass has, and the composition may really crystallise or unmix.", "cells": 6, "density": {"method": "The volume that VASP's r²SCAN+rVV10 gave after the learned potential's quench.", "known_error": "It was 4% from the measured density (root mean square) in 45 oxide glasses and dense films.", "g_per_cm3": 5.89}, "thermal_conductivity": {"method": "Calculated by the harmonic theory of Allen and Feldman, in r²SCAN+rVV10 without spin, by our plane-wave PAW DFT code. That relaxed each cell's atoms again at its volume, to 0.003 eV/Å, and found its force constants by perturbation theory, at 500 eV and Γ. They were interpolated to 4×4×4 wavevectors, with the long-ranged forces of the Born charges. A mode's diffusivity sums its couplings to the others by the heat flux, and we gave that sum's delta function a Gaussian's standard deviation of 1 to 1.1 meV, which is four spacings of the lower half of the modes. The modes have Bose–Einstein statistics, and the structure is frozen at every temperature. Anharmonicity, the long free paths of sound waves, any electrons' heat and a film's interfaces are left out.", "known_error": "It usually reads low, and it failed its check on films. For about 55 bulk oxide glasses at room temperature, it gave a median 0.8 of the measured value, and 0.65 to 1.1 for eight in ten. About a quarter of those were measured as diffusivities, which we multiplied by our own heat capacities. For 19 oxide and nitride films the median was 0.8 too, but that range was 0.5 to 1.6, and it predicted the changes between one laboratory's films no better than assuming none. In–Zn and In–Ga–Zn oxides read 0.45 to 0.75, and no oxide of Hf or Zr could be checked. Other temperatures are nearly unchecked, and the cold values can be much lower still, as Si₃N₄'s was at 100 K.", "numerical_tests": "In tests on three to fourteen oxide cells each, other k-points, a higher cutoff or HSE06 moved the value at 300 K by under 2%. Twice the atoms moved Al₂O₃'s by 2%, and SiO₂'s by −1 ± 8%. VASP's force constants, with our own sum, agreed within 3% in two cells.", "at_300_k_w_per_m_k": 0.829, "its_standard_error_over_the_cells": 0.006, "by_cell_at_300_k_w_per_m_k": {"1": 0.853, "2": 0.825, "3": 0.832, "4": 0.834, "5": 0.81, "6": 0.823}, "thermal_diffusivity_at_300_k_mm2_per_s": 0.326, "by_temperature_w_per_m_k": {"100 K": 0.468, "150 K": 0.615, "200 K": 0.714, "250 K": 0.782, "300 K": 0.829, "400 K": 0.888, "500 K": 0.921, "600 K": 0.94}}, "minimum_thermal_conductivity": {"method": "Cahill and Pohl's formula, for comparison, with the speeds of sound from Voigt's averages of VASP's r²SCAN+rVV10 elastic constants. For those a learned potential proposed how the ions follow a strain.", "known_error": "For about 75 oxides and nitrides, the value at 300 K was a median 1.0 times the measured one, and 0.7 to 1.6 for eight in ten. Such cells' Young's moduli average about a fifth under the measured ones, so the speeds are probably a tenth low.", "longitudinal_and_transverse_speeds_km_per_s": [5.42, 2.79], "at_300_k_w_per_m_k": 1.0, "at_high_temperature_w_per_m_k": 1.1}, "thermodynamics": {"method": "Our harmonic sums over the same r²SCAN+rVV10 modes of our DFT code, at constant volume.", "known_error": "They weren't checked against measurements. They leave out anharmonicity, expansion, the glass transition and the configurational entropy.", "heat_capacity_j_per_g_k": {"100 K": 0.186, "150 K": 0.274, "200 K": 0.343, "250 K": 0.395, "300 K": 0.433, "400 K": 0.482, "500 K": 0.51, "600 K": 0.527}, "vibrational_entropy_at_300_k_j_per_k_and_mole_of_atoms": 20.2, "zero_point_energy_mev_per_atom": 67.6}, "vibrations": {"method": "Our sums over the same harmonic r²SCAN+rVV10 modes and Allen–Feldman diffusivities of our DFT code, with the cells pooled. A participation ratio is 1 where all atoms share a mode's energy equally.", "known_error": "They weren't checked against measurements. In four cells of various glasses, VASP's wavenumbers agreed within about 5 cm⁻¹ (root mean square). So small a cell describes the lowest band poorly, and overstates a localised mode's participation ratio.", "columns": ["per cent of the modes", "their mean diffusivity in mm²/s", "per cent of the conductivity at 300 K", "their mean participation ratio at Γ", "per cent of the infrared intensity at Γ, by the Born charges of every cell"], "by_wavenumber_per_cm": {"0 to 50": [1.4, 0.99, 5.7, 0.17, 0.3], "50 to 100": [7.6, 0.522, 15.9, 0.27, 1.0], "100 to 150": [10.8, 0.451, 19.2, 0.34, 2.1], "150 to 200": [10.2, 0.393, 15.3, 0.4, 3.7], "200 to 250": [9.2, 0.341, 11.6, 0.41, 6.2], "250 to 300": [8.0, 0.274, 7.7, 0.4, 5.8], "300 to 350": [7.1, 0.22, 5.2, 0.37, 7.1], "350 to 400": [5.2, 0.182, 3.0, 0.27, 7.7], "400 to 450": [4.6, 0.175, 2.4, 0.2, 9.2], "450 to 500": [5.0, 0.213, 2.9, 0.23, 13.9], "500 to 550": [5.7, 0.215, 3.0, 0.23, 13.4], "550 to 600": [5.5, 0.212, 2.6, 0.23, 10.6], "600 to 650": [5.6, 0.2, 2.3, 0.21, 7.5], "650 to 700": [5.4, 0.188, 1.8, 0.19, 5.2], "700 to 750": [4.4, 0.139, 1.0, 0.12, 3.5], "750 to 800": [3.1, 0.073, 0.3, 0.07, 2.1], "800 to 850": [0.8, 0.032, 0.0, 0.04, 0.6], "850 to 900": [0.1, 0.004, 0.0, 0.02, 0.1]}}, "dielectric_response": {"method": "Perturbation theory in r²SCAN+rVV10 by our DFT code, on a shifted 2×2×2 mesh, with the ions' part from the harmonic modes at Γ. One soft mode can dominate that part in a cell, so these are medians over every cell.", "known_error": "These weren't themselves checked against measurements. In 356 oxide cells both constants were a median 2% above those of a method in VASP, whose static constant erred by about 25% against measured oxides. That one was 1.6 to 1.8 times too high for five of nine films with much La or Zr, and only 0.4 to 0.6 of the four highest measured constants, those of Nb₂O₅, SrTa₂O₆, LaLuO₃ and a bismuth borate.", "electronic_dielectric_constant": 3.91, "static_dielectric_constant": 13.3, "mean_born_charges_e": {"Ga": 2.95, "In": 3.25, "O": -2.04}}, "run_times": ["r²SCAN+rVV10 relaxation, perturbation theory with a field and Allen–Feldman sums in our DFT code, 6 runs (100 atoms): 559 to 719 s each on 16 vCPUs (AMD EPYC)."]}